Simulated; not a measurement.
{"formula": "La4Ir2S", "space_group": "C2/m", "property": "electric field gradients and quadrupole couplings", "method": {"name": "r²SCAN", "program": "dft", "known_error": "These runs use's own PAW data, which differ from the ground state's."}, "notes": ["The gradients are for atoms at rest. Vzz is the tensor's principal value of largest size. A coupling is the size of eQVzz/h, for the isotope's tabulated quadrupole moment Q (Stone, IAEA, INDC(NDS)-0833, 2021). A site's number counts its element's sites in the structure's order.", "Spin–orbit coupling is left out, which can move the gradients at and beside Ir. In our tests it moved some heavy elements' by next to nothing, and Bi's in Bi₂Se₃ by over half."], "caution": "Some of these results are doubtful; see the notes after them.", "values": {"sites": {"La1": {"Vzz_1e21_V_per_m2": -12.9, "asymmetry": 0.0, "isotope": "139La", "quadrupole_coupling_size_MHz": 64.4, "highest_NQR_line_MHz": 13.8}, "La2": {"Vzz_1e21_V_per_m2": 10.2, "asymmetry": 0.12, "isotope": "139La", "quadrupole_coupling_size_MHz": 51.0, "highest_NQR_line_MHz": 10.9}, "Ir": {"Vzz_1e21_V_per_m2": -8.08, "asymmetry": 0.21, "Vzz_axis": "at 69° to its shortest bond (to La)", "isotope": "191Ir", "quadrupole_coupling_size_MHz": 159, "highest_NQR_line_MHz": 80.3}, "S": {"Vzz_1e21_V_per_m2": -1.64, "asymmetry": 0.56, "isotope": "33S", "quadrupole_coupling_size_MHz": 2.75, "highest_NQR_line_MHz": 1.45}}}, "structure": {"cell": {"a": 15.585, "b": 4.192, "c": 7.272, "beta": 115.25}, "sites": [["La", "4i", 0.1345, 0, 0.4533], ["La", "4i", 0.3542, 0, 0.9956], ["Ir", "4i", 0.2705, 0, 0.276], ["S", "2a", 0, 0, 0]], "relaxed_in": "r²SCAN", "starting_structure": "a calculated one from the Alexandria database"}, "ground_state": {"method": "r²SCAN", "program": "dft", "energy_above_hull_meV_per_atom": 95, "magnetic_order": "none"}, "notes_on_the_results": {"notes": ["By Löwdin's projections in the DFT code, Ir's d orbitals hold 8.15 electrons, and dxy + dx²−y² − (dxz + dyz)/2 − dz² is −0.03, with z along the axis of Vzz. These counts move charge from anions to cations, so they compare only between sites with like neighbours, and to about 0.03 electron. A positive imbalance makes Vzz more positive, but uneven p orbitals, which aren't counted, often outweigh it.", "The gradient at Ir is less sure than the known error says.", "At La1, La2 and S, a coarser mesh of k-points may change the gradient by up to a quarter, or by 0.04 × 10²¹ V/m² where it is small."]}, "run_times": {"this_property": ["r²SCAN single point with electric field gradients (7 atoms, 1,920 k-points): 46 s on 16 vCPUs (Intel Xeon).", "r²SCAN single point with electric field gradients on a coarser k-mesh as a check (7 atoms, 960 k-points): 58 s on 4 vCPUs (Intel Xeon).", "r²SCAN single point (7 atoms, 432 k-points): 14 s on 16 vCPUs (AMD EPYC).", "Together these used 20 vCPU-minutes."]}}